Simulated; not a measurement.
{"formula": "La3FeAlS7", "space_group": "P6_3", "property": "piezoelectric response", "method": {"name": "r²SCAN, from the Berry phases and stresses of strained cells, the Born charges and the vibrations at Γ, at 0 K, with those charges from Berry phases, and with the electronic permittivity in HSE06, in its magnetic order and averaged over that order's domains", "program": "dft", "known_error": "In our tests of r²SCAN on three crystals like wurtzite, d₃₃ was 2 to 20% from the measured one, and a soft crystal's coefficients, or those whose electrons' and atoms' parts largely cancel, can be much further off; none of those tests was on a magnet."}, "notes": ["The coefficients are the independent ones of one structural domain, in Voigt's notation, with x along a and y in the plane of a and b. e is for a held strain, and d for a free crystal.", "The remaining notes are on the crystal's structure and ground state.", "r²SCAN can choose the wrong magnetic order, or give one to a crystal that really has none."], "caution": "Some of these results are doubtful; see the notes after them.", "values": {"largest_longitudinal_e_C_per_m2": 1.7, "largest_longitudinal_d_pC_per_N": 53.3, "largest_shear_d_pC_per_N": 56.0, "size_of_hydrostatic_d_pC_per_N": 16.0, "largest_longitudinal_g_mV_m_per_N": 190, "largest_thickness_coupling_k2_percent": 19.2, "largest_shear_thickness_coupling_k2_percent": 19.5, "largest_clamped_film_e31f_C_per_m2": 1.42, "largest_harvesting_figure_GPa": 8.9, "e_C_per_m2": {"e14": -0.11, "e15": 0.09, "e31": 0.17, "e33": -1.7}, "d_pC_per_N": {"d14": -3.2, "d15": 2.8, "d31": 18.7, "d33": -53.3}, "elastic_constants_GPa": {"C11": 100, "C12": 47.6, "C13": 48.4, "C33": 65.7, "C44": 32.8}}, "structure": {"cell": {"a": 10.193, "c": 6.088}, "sites": [["La", "6c", 0.1406, 0.3738, 0], ["Fe", "2a", 0, 0, 0.2927], ["Al", "2b", "1/3", "2/3", 0.4209], ["S", "2b", "1/3", "2/3", 0.7849], ["S", "6c", 0.0871, 0.2284, 0.5481], ["S", "6c", 0.1014, 0.5815, 0.2764]], "relaxed_in": "r²SCAN", "starting_structure": "a calculated one from the Materials Project"}, "ground_state": {"method": "r²SCAN", "program": "dft", "energy_above_hull_meV_per_atom": 0, "magnetic_order": "antiferromagnetic", "kind_of_order_is_decided_in_this_method": false}, "notes_on_the_results": {"notes": ["Perturbation theory here doesn't take r²SCAN with spin, so the electronic permittivity, on which k² and g rest in part, is HSE06's. The field's k-mesh was a little too coarse. So HSE06's response is corrected by half of the change that PBEsol+U shows from that mesh to a converged one, since HSE06's electronic permittivity changed by about that share in our tests. Uncorrected, the mean electronic permittivity is 6.06. In our tests HSE06's electronic permittivity was 5% below the measured one in MnO, and 7 to 25% below PBEsol+U's in four oxides.", "The longitudinal e is largest in size along c, at −1.70 C/m². Of that, −0.15 comes from the electrons with the atoms held, and −1.55 from the atoms' shifts, to which the vibration at 146 cm⁻¹ (53% S and 40% Fe, by kinetic energy) gives −0.92.", "A plate's most nearly longitudinal thickness vibration has a coupling k² of up to 19.2%, with the plate's normal along c. Along it, the static permittivity with the cell held is 20.8, and the stiffness against stretching is 66 GPa. A shear thickness vibration's k² is up to 19.5%, with the normal along any direction 34° from c. Its motion is along (x, y, z) = (0.74, 0.03, −0.67) if the normal lies between x and z, with an e of 0.84 C/m² in size and a stiffness at zero field of 17.0 GPa. The static permittivity along that normal is 19.3.", "In a film that its substrate holds in the plane, the transverse coefficient e₃₁,f, which is the charge on its faces for a stretch in the plane, is up to 1.42 C/m² in size, with the film's normal along c. With that normal, e₃₁,f is +1.42 C/m² for any stretch in the plane. Of the +1.42, +0.15 comes from the electrons with the atoms held, and +1.27 from the atoms' shifts. The harvesting figure e₃₁,f²/ε is up to 8.9 GPa, with the normal along c, where the film's relative permittivity is 25.8.", "In size, the largest longitudinal d is 53.3 pC/N, along c. The largest voltage coefficient g of a plate with electrodes on its faces, which is d over the free crystal's permittivity, both along its normal, is 190 mV m/N, along c. The largest shear coefficient of any cut is 56.0 pC/N in size, with the field along any direction 35° from c, and the shear in a plane that contains the field. The hydrostatic coefficient, which is the polarisation that an equal pressure on all sides gives, is 16.0 pC/N in size. For a field along the polar axis, in whichever sense gives the larger result, the least of the three principal strain coefficients is −20.1 pC/N.", "A comparison in PBEsol, with a U of 3.5 eV on Fe, on the crystal relaxed again, gave no result. Under a small strain the magnetic atoms' orbitals changed their filling, so the response couldn't be followed. That relaxation, and any run in PBEsol with phonons or Berry phases, count in this record's times, but not in its values.", "The remaining notes are on the crystal's structure and ground state.", "The magnetic order is undecided, since the states that were compared may fill their orbitals differently.", "A distortion to a lower symmetry strains the crystal by up to 0.6% and shifts atoms by up to 0.04 Å, which is averaged out in the structure that is given.", "Without a U, the gap in r²SCAN of a compound with moments on an open d shell can be several times too narrow."]}, "run_times": {"this_property": ["r²SCAN finite-difference Γ-point phonons with their ground state (24 atoms, 45 k-points, spin-polarised): 2.2 h on 16 vCPUs (AMD EPYC).", "r²SCAN single point with Berry-phase polarisation, 81 runs (24 atoms, spin-polarised): from 4.7 min (96 k-points) to 17 min (200 k-points) on 16 vCPUs (AMD EPYC), summing to 9.3 h.", "r²SCAN single point with Berry-phase polarisation (24 atoms, 200 k-points, spin-polarised): 17 min on 32 vCPUs (AMD EPYC).", "HSE06 single point (24 atoms, 16 k-points, spin-polarised): 3.9 min on 16 vCPUs (AMD EPYC).", "HSE06 DFPT permittivity and Born charges with their ground state (24 atoms, 16 k-points, spin-polarised): 2.7 h on 32 vCPUs (AMD EPYC).", "PBEsol+U single point, 6 runs (spin-polarised): from 56 s (24 atoms, 80 k-points) to 2.6 min (48 atoms, 40 k-points) on 16 vCPUs (AMD EPYC), summing to 8.9 min.", "PBEsol+U search for the lowest filling of the orbitals (48 atoms, 4 k-points, spin-polarised, light settings): 5.9 min on 4 vCPUs (AMD EPYC).", "PBEsol+U single point with band energies, 5 runs (24 atoms, 80 k-points, spin-polarised): from 95 s (bands at 53 k-points) to 2.0 min (bands at 70 k-points) on 16 vCPUs (AMD EPYC), summing to 8.7 min.", "PBEsol+U DFPT permittivity and Born charges with their ground state (24 atoms, 16 k-points, spin-polarised): 6.5 min on 16 vCPUs (AMD EPYC).", "PBEsol+U DFPT permittivity and Born charges with their ground state (24 atoms, 32 k-points, 256-point k-mesh for the field's response in a reduced basis, spin-polarised): 12 min on 32 vCPUs (Intel Xeon).", "PBEsol+U relaxation (48 atoms, 12 k-points, spin-polarised, 7 steps): 1.9 min on 16 vCPUs (AMD EPYC).", "PBEsol+U DFPT Γ-point phonons, permittivity and Born charges with their ground state (24 atoms, 32 k-points, 256-point k-mesh for the field's response in a reduced basis, spin-polarised): 89 min on 32 vCPUs (Intel Xeon).", "PBEsol+U single point with Berry-phase polarisation, 2 runs (24 atoms, 96 k-points, spin-polarised): 4.0 to 5.2 min each on 16 vCPUs (AMD EPYC).", "Together these used 341 vCPU-hours."]}}